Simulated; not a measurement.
{"kind": "a ferroelectric domain wall in a random alloy", "material": "Ga₀.₉₁₇Y₀.₀₈₃N", "phase": "wurtzite (P6₃mc), whose non-polar parent has flat hexagonal layers. That phase is assumed, and needn't be the stable one, nor switch in practice", "condition": "on its own relaxed lattice", "wall": "180° wall on (10-10), the zigzag inversion boundary IDB*", "method": "Plane-wave PAW DFT at 0 K, with no applied field and no zero-point energy, in the DFT code, whose builds are named with the runs below. The main method is r²SCAN+rVV10, on whose forces the structures were relaxed. The periodic cell has 216 sites and two walls, and is 25 Å long. It holds one random arrangement (number 1), with the guests spread evenly over the planes, and its lattice is the single domain's, relaxed in the host's shape. The wall's energy is the mean of four walls, from two cells in which the domains have changed places, so that the alloy's local preference for either domain cancels. One wall was then put at four places, 2.8 Å apart, which climbing elastic bands join, with the wall held flat, so that all the rows of atoms in one plane reverse together. A wall that moves row by row meets lower barriers. The learned potential PET-MAD proposed starts and steps. It relaxed 6 shaken copies of each single domain, 11 of each place of the wall and several starting paths for each band, and DFT tried the lowest. A copy of a single domain in which a row had reversed wasn't counted, though in a rich alloy one can be lower. The values in r²SCAN, PBEsol, LDA and HSE06 are single points on the main method's structures, stretched as each one's lattice of the pure host is, which tend to agree better than separate relaxations would. In a rich alloy the pure host's stretch leaves the other methods under stress. The DFT code's energies are on a shifted 2×2×1 k-mesh, at a cutoff of 540 eV (510 in HSE06). Its search for lower electronic states was on for each of those points, which were closed shells, without spin.", "numerical_checks": "One arrangement in a small cell is only a sample. Along one series of AlScN the wall's energy strayed from a smooth trend by up to about 20%. Barriers hold only for the cell that is named, since in AlN eight lone defects' effects on one changed by 100% of their mean size, on average, in a cell of twice the area.", "series": ["The 180° wall on (10-10), the zigzag inversion boundary IDB*, in GaN alloyed with Y, in arrangement 1, changing the share of its Ga that is replaced", "The 180° wall on (10-10), the zigzag inversion boundary IDB*, in GaN with about 8% of its Ga replaced, in arrangement 1, changing the guests"], "lab_check": "No measured barrier or binding energy was found, nor any directly measured wall energy, so those are unchecked. The main method met five of six marks on walls' structure and gap, which were set beforehand. At GaN's (10-10) wall one domain's Ga layers lie 7.5 pm along c from the other's N layers, against a measured 8 ± 1 (7% less), and the wall expands by 4.7 pm, against 0 ± 4, which is the miss (1.7% of the planes' spacing; Labat et al., doi:10.1021/acsnano.5b03857). That plane is lower than (11-20), as is seen. The gap there is unchanged within 0.4%, where luminescence suggests a fall of 0.55% (arXiv:1607.04036). That met its mark only barely, so small changes of a gap shouldn't be trusted. In GaN with 31% Sc, the steps between facing columns are 2% larger for the metals, and 15% smaller for N, than those imaged in a film that its authors modelled at that share (arXiv:2312.08645).", "wall_energy_mJ_per_m2": {"r²SCAN+rVV10": 261, "r²SCAN": 245, "PBEsol": 243, "LDA": 265, "HSE06": 234}, "mean_barrier_of_the_three_steps_in_both_directions_mJ_per_m2": {"r²SCAN+rVV10": 524, "r²SCAN": 519, "PBEsol": 494, "LDA": 526, "HSE06": 521}, "agreement": "The methods agree on the sign of the wall's energy, and span 12% of the largest value. The methods agree on the sign of the mean barrier to one step of the wall, and span 6% of the largest value.", "frame": "The wall lies in the xy plane, with the domain A above it and B below, and a step moves it upwards, so that B grows. From the non-polar parent, A's cations are shifted against its anions towards +x, and B's towards −x, and at a 90° wall both towards +z as well. A row is a line of atoms along x.", "steps": [{"band": 1, "cations_in_the_rows_that_reverse": {"Ga": 11, "Y": 1}, "barrier_upwards_and_downwards_eV": {"r²SCAN+rVV10": [2.974, 3.526], "r²SCAN": [2.976, 3.509], "PBEsol": [2.841, 3.336], "LDA": [2.951, 3.488], "HSE06": [3.0, 3.521]}}, {"band": 2, "cations_in_the_rows_that_reverse": {"Ga": 11, "Y": 1}, "barrier_upwards_and_downwards_eV": {"r²SCAN+rVV10": [3.252, 3.34], "r²SCAN": [3.233, 3.319], "PBEsol": [3.074, 3.148], "LDA": [3.217, 3.3], "HSE06": [3.241, 3.317]}}, {"band": 3, "cations_in_the_rows_that_reverse": {"Ga": 11, "Y": 1}, "barrier_upwards_and_downwards_eV": {"r²SCAN+rVV10": [3.492, 3.271], "r²SCAN": [3.468, 3.251], "PBEsol": [3.284, 3.089], "LDA": [3.447, 3.241], "HSE06": [3.471, 3.263]}}], "in_r²SCAN+rVV10": {"lattice_Å": {"a": 3.229, "c": 5.221}, "shift_between_the_domains_as_a_share_of_the_pure_host's": 0.993, "wall's_area_in_the_cell_Å2": 101.1, "pure_host's_wall_energy_mJ_per_m2": 343, "bonds_and_charges": {"about": "An ion's neighbours are the counter-ions within 1.27 times the mean of its three shortest bonds.", "in_a_single_domain": {"Ga": {"ions_by_number_of_neighbours": {"4": 99}, "shortest_mean_longest_bond_Å": [1.898, 1.954, 2.034], "least_and_most_Bader_charge": [1.63, 1.67]}, "N": {"least_and_most_Bader_charge": [-1.78, -1.66]}, "Y": {"ions_by_number_of_neighbours": {"4": 9}, "shortest_mean_longest_bond_Å": [2.165, 2.195, 2.22], "least_and_most_Bader_charge": [1.99, 2.01]}}, "within_2.9_Å_of_the_walls": {"Ga": {"ions_by_number_of_neighbours": {"4": 44}, "shortest_mean_longest_bond_Å": [1.886, 1.949, 2.093], "least_and_most_Bader_charge": [1.62, 1.68]}, "N": {"least_and_most_Bader_charge": [-1.74, -1.65]}, "Y": {"ions_by_number_of_neighbours": {"4": 4}, "shortest_mean_longest_bond_Å": [2.16, 2.205, 2.302], "least_and_most_Bader_charge": [2.0, 2.02]}}}}, "gap_on_the_k-mesh,_which_misses_Γ,_in_a_single_domain_and_with_the_walls_eV": {"r²SCAN+rVV10": [3.18, 3.13], "HSE06": [3.99, 3.96]}, "structure_in_r²SCAN+rVV10": {"about": "The atoms within 2.9 Å of the plane where the domains were joined, in Å.", "cell": [[10.441, 0.0, 0.0], [0.0, 9.687, 0.0], [0.065, 1.62, 25.256]], "atoms": ["Ga -0.346 6.367 -1.925", "N 2.862 6.445 -1.919", "Ga -0.357 0.079 -1.920", "N 2.846 -0.024 -1.794", "Ga -0.387 3.246 -1.867", "N 2.902 3.276 -1.867", "Ga 4.842 6.437 -1.805", "N 8.184 6.238 -2.018", "Ga 4.838 0.019 -1.768", "N 8.177 0.209 -2.004", "Ga 4.847 3.238 -1.859", "N 8.107 3.238 -1.933", "Ga 2.169 8.008 -1.021", "N 0.083 8.069 -1.003", "Ga 2.234 1.680 -1.020", "N 0.256 1.641 -1.000", "Ga 2.272 4.850 -0.960", "N 0.292 4.827 -0.961", "Y 7.737 8.064 -0.922", "N 5.435 8.065 -0.907", "Ga 7.470 1.676 -1.039", "N 5.477 1.651 -0.939", "Ga 7.446 4.790 -1.038", "N 5.459 4.826 -0.940", "Ga 0.256 8.017 0.990", "N 2.188 7.847 0.874", "Ga 0.308 1.675 0.961", "N 2.263 1.819 0.889", "Ga 0.351 4.839 1.003", "N 2.332 4.838 0.994", "Ga 5.619 8.065 1.054", "N 7.587 8.067 1.290", "Ga 5.630 1.652 0.997", "N 7.621 1.645 0.919", "Ga 5.565 4.839 0.999", "N 7.553 4.829 0.911", "Y 2.888 9.671 1.840", "N -0.219 9.704 1.906", "Ga 2.981 3.273 1.874", "N -0.308 3.250 1.897", "Ga 2.958 6.409 1.858", "N -0.314 6.419 1.927", "Ga 8.216 9.782 1.923", "N 5.083 9.722 1.870", "Ga 8.189 3.254 1.849", "N 4.943 3.233 1.898", "Ga 8.178 6.347 1.914", "N 4.905 6.452 1.873"]}, "run_times": ["r²SCAN+rVV10 relaxation of the unit cell, with starts or steps proposed by the learned potential PET-MAD, and its Berry phases (4 atoms): 25 s on 8 vCPUs (AMD EPYC).", "r²SCAN+rVV10 relaxations and elastic bands of a clean wall in the DFT code, with starts or steps proposed by the learned potential PET-MAD (36 atoms): 317 s on 8 vCPUs (AMD EPYC).", "r²SCAN+rVV10 single points, with a search for lower electronic states (36 atoms): 57 s on 8 vCPUs (AMD EPYC).", "r²SCAN+rVV10 relaxations of the alloy's two single domains, in the DFT code, with starts or steps proposed by the learned potential PET-MAD (216 atoms): 319 s on 16 vCPUs (AMD EPYC).", "r²SCAN+rVV10 relaxations of the alloy with the wall at one place, in the DFT code, with starts or steps proposed by the learned potential PET-MAD, 5 runs (216 atoms): 151 to 270 s each on 16 vCPUs (AMD EPYC).", "r²SCAN+rVV10 elastic bands of one step of the wall, in the DFT code, with starts or steps proposed by the learned potential PET-MAD, 3 runs (216 atoms): 1,253 to 1,659 s each on 16 vCPUs (AMD EPYC).", "r²SCAN+rVV10 single points, with a search for lower electronic states (216 atoms): 5,347 s on 16 vCPUs (Intel Xeon Platinum 8259CL).", "r²SCAN relaxation of the unit cell, with starts or steps proposed by the learned potential PET-MAD, and its Berry phases (4 atoms): 25 s on 8 vCPUs (AMD EPYC).", "r²SCAN single points, with a search for lower electronic states (216 atoms): 2,174 s on 16 vCPUs (Intel Xeon 6975P-C).", "PBEsol relaxation of the unit cell, with starts or steps proposed by the learned potential PET-MAD, and its Berry phases (4 atoms): 22 s on 8 vCPUs (AMD EPYC).", "PBEsol single points, with a search for lower electronic states (216 atoms): 688 s on 16 vCPUs (Intel Xeon 6975P-C).", "LDA relaxation of the unit cell, with starts or steps proposed by the learned potential PET-MAD, and its Berry phases (4 atoms): 28 s on 8 vCPUs (AMD EPYC).", "LDA single points, with a search for lower electronic states (216 atoms): 840 s on 16 vCPUs (Intel Xeon Platinum 8488C).", "HSE06 relaxation of the unit cell, with starts or steps proposed by the learned potential PET-MAD (4 atoms): 28 s on 8 vCPUs (AMD EPYC).", "HSE06 single points, with a search for lower electronic states (216 atoms): 9,998 s on 32 vCPUs (Intel Xeon)."]}